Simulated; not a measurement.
{"formula": "Ag6Au5Sb", "space_group": "Immm", "property": "electric field gradients and quadrupole couplings", "method": {"name": "r²SCAN", "program": "dft", "known_error": "In our tests on 74 crystals, 83 quadrupole couplings of various elements lay typically 10% from the measured ones, and within 25% four times in five, though small ones can be far off."}, "notes": ["Spin–orbit coupling is left out, which can move the gradients at and beside Au and Sb. In our tests it moved some heavy elements' by next to nothing, and Bi's in Bi₂Se₃ by over half."], "caution": "Some of these results are doubtful; see the notes after them.", "structure": {"cell": {"a": 4.148, "b": 8.415, "c": 12.383}, "sites": [["Ag", "4g", 0, 0.2413, 0], ["Ag", "8l", 0, 0.2543, 0.3309], ["Au", "2b", 0, 0.5, 0.5], ["Au", "4i", 0, 0, 0.1663], ["Au", "4j", 0.5, 0, 0.3302], ["Sb", "2c", 0.5, 0.5, 0]], "relaxed_in": "r²SCAN", "starting_structure": "a calculated one from the Alexandria database"}, "values": {"sites": null}, "ground_state": {"method": "r²SCAN", "program": "dft", "energy_above_hull_meV_per_atom": 39, "magnetic_order": "none"}, "notes_on_the_results": {"notes": ["The gradients are for atoms at rest. Vzz is the tensor's principal value of largest size, in 10²¹ V/m², and η its asymmetry. C_Q is the size of eQVzz/h, for ¹⁹⁷Au, which has spin 3/2 and Q = +547 mb (Stone, IAEA, INDC(NDS)-0833, 2021). A site's number counts its element's sites in the structure's order. None is given as a value, since a gradient at Au didn't settle.", "At Au1, Vzz = +8.52 along b and η = 0.38, so ¹⁹⁷Au has C_Q = 113 MHz and its NQR line at 57.7 MHz. A coarser mesh of k-points changes it by 11%.", "At Au2, Vzz = +4.34 along b and η = 0.56, so ¹⁹⁷Au has C_Q = 57.4 MHz and its NQR line at 30.2 MHz. A coarser mesh of k-points changes it by 15%.", "The gradient at Au3 didn't settle, since its Vzz of about −1.50 changes by 0.45 on a coarser mesh of k-points.", "By Löwdin's projections, Au1's d orbitals hold 9.80 electrons, and dxy + dx²−y² − (dxz + dyz)/2 − dz² is −0.01, with z along the axis of Vzz; Au2's d orbitals hold 9.79 electrons, and dxy + dx²−y² − (dxz + dyz)/2 − dz² is −0.01, with z along the axis of Vzz. These counts move charge from anions to cations, so they compare only between sites with like neighbours, and to about 0.03 electron. A positive imbalance makes Vzz more positive, but uneven p orbitals, which aren't counted, often outweigh it.", "Vzz at other sites: Ag1 +1.81, Ag2 +1.45 (with η = 0.95, so of unsure sign), Sb −5.34.", "At another element's site that isn't called unsure, a coarser mesh of k-points may change the gradient by up to a quarter, or by 0.04 × 10²¹ V/m² where it is small."]}, "run_times": {"this_property": ["r²SCAN single point with electric field gradients (12 atoms, 864 k-points, 800 eV cutoff): 54 s on 16 vCPUs (AMD EPYC).", "r²SCAN single point with electric field gradients (12 atoms, 400 k-points, 800 eV cutoff): 1.8 min on 4 vCPUs (AMD EPYC).", "r²SCAN single point (12 atoms, 400 k-points): 44 s on 4 vCPUs (AMD EPYC).", "Together these used 24 vCPU-minutes."]}}